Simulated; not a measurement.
{"formula": "Y2ZnSe4", "space_group": "Fd-3m", "property": "point defect", "of": {"defect": "Li on Zn's site"}, "method": {"name": "DD-RSH-CAM supercell at one k-point, with the atoms held where r²SCAN+rVV10 left them after a search in PBEsol, and corrected for its size", "program": "VASP 6.6.1, with our DFT code for the band gap and the permittivities, and pydefect 0.10.1 for the correction", "known_error": "Four deep acceptors' levels were 0.4 to 1.2 eV deeper than measured."}, "notes": ["Charges from +1 to −1 were calculated, in a supercell of 56 atoms whose images lie 11.4 Å apart. There, at one mean-value k-point, away from Γ, VASP relaxed eight defect structures with PBEsol, and then, with r²SCAN+rVV10, the best at each charge that the defect held. A relaxation stops, often at its first step in the second functional, once it is predicted to gain under 4 meV more in the first or 8 meV in the second, and that gain is counted. One that runs out of steps may have up to 50 meV left. The size correction (after Kumagai and Oba) uses a static permittivity of 14.6.", "Only the nearest neighbours are listed, so longer bonds may be left out.", "A shallow level's depth isn't the hybrid's own, since the model takes its mass and permittivity from the study in r²SCAN.", "The remaining notes are on the crystal's structure and ground state.", "A real form can lie above another if it is made at high pressure or temperature. DFT can also misrank two forms, as r²SCAN puts rutile above anatase, and hcp Co above bcc."], "caution": "Some of these results are doubtful; see the notes after them.", "values": {"host_band_gap_eV": 1.43, "stable_charges": [0, -1], "transition_levels": [{"charges": "0/-1", "above_valence_band_eV": 0.05, "below_conduction_band_eV": 1.38, "kind": "shallow acceptor"}]}, "structure": {"origin_choice": 2, "cell": {"a": 11.412}, "sites": [["Y", "16c", 0, 0, 0], ["Zn", "8b", 0.375, 0.375, 0.375], ["Se", "32e", 0.2492, 0.2492, 0.2492]], "relaxed_in": "r²SCAN+rVV10", "starting_structure": "a calculated one from the Materials Project"}, "ground_state": {"method": "r²SCAN+rVV10", "program": "our DFT code", "energy_above_hull_meV_per_atom": 47, "magnetic_order": "none"}, "notes_on_the_results": {"notes": ["VASP then ran DD-RSH-CAM on two of the defect's structures and on the perfect cell, with the atoms held. Those are the states that were stable in r²SCAN or might become so, and the hybrid hasn't tested any other charge. The valence-band top is the perfect cell's highest level, moved by r²SCAN's step from its k-point to the true top, and the gap of 1.4 eV is DD-RSH-CAM's by our DFT code. DD-RSH-CAM's share of exact exchange falls from 100% at short range to 15% at long range, which is the inverse of the crystal's electronic permittivity, and is half way between at 0.4 Å.", "As the Fermi level rises through the gap, the defect's charge goes from 0 to −1. (0/−1) is shallow: no deeper state of its hole was found, and a hydrogen-like model with a calculated band mass of 0.8 free-electron masses binds it by roughly 0.051 eV. No positive state was found to be stable in the gap.", "Counting from the valence-band top, the study from r²SCAN+rVV10's energies, in HSE06's gap of 1.1 eV, has (0/−1) shallow, about 0.051 eV from the valence-band top by a hydrogen-like model.", "At a charge of −1, it has 4 Se at 2.56 to 2.59 Å, where Zn had 4 Se at 2.49 Å.", "In DD-RSH-CAM some of the charge is in a band at a charge of 0, so that state is left out.", "These further numbers aren't settled. A state at a charge of 0 isn't counted, since some of the charge is in a band. If it is counted, then by DD-RSH-CAM's own states, at 0 and −1, (0/−1) lies 0.20 eV above the valence-band top. The energy of so spread a hole depends on the cell. At its one k-point, the perfect crystal's highest filled level lies 0.14 eV below the valence-band top, and the hole gains up to 0.23 eV by exchange with itself.", "The remaining notes are on the crystal's structure and ground state.", "Another structure of this formula, one built by analogy with a form of Y₂ZnS₄, in space group Pnma, lies 24 meV per atom below the crystal.", "At its size, the gap in r²SCAN+rVV10 is typically 20 to 40% too narrow, by our tests, and can be under half the real one."]}, "run_times": {"this_property": ["Our DFT code, r²SCAN DFPT permittivity and Born charges with their ground state (14 atoms, 5×5×5 k-mesh, 7×7×7 k-mesh for the density and further k-points of its own for the field's response): 88 s on 16 vCPUs (AMD EPYC).", "Our DFT code, RPA@r²SCAN dielectric matrix at one q-point with its ground state (14 atoms, 1 k-point, 1,550 empty bands, 150 eV screening cutoff): 30 s on 16 vCPUs (Intel Xeon).", "Our DFT code, DD-RSH-CAM single point (14 atoms, 4×4×4 k-mesh): 82 s on 16 vCPUs (Intel Xeon).", "Our DFT code, r²SCAN single point, 2 runs (14 atoms): 7 s (3×3×3 k-mesh) and 12 s (5×5×5 k-mesh) on 4 vCPUs (AMD EPYC).", "Our DFT code, r²SCAN single point with band energies, 2 runs (14 atoms, 4×4×4 k-mesh): 11 s (bands at 2 k-points) and 21 s (bands at 32 k-points) on 4 vCPUs (AMD EPYC).", "Our DFT code, HSE06 single point (14 atoms, 4×4×4 k-mesh): 40 s on 16 vCPUs (Intel Xeon).", "Our DFT code, r²SCAN single point with band energies (14 atoms, 4×4×4 k-mesh, bands at 4 k-points): 13 s on 4 vCPUs (Intel Xeon).", "Our DFT code, r²SCAN DFPT Γ-point phonons, permittivity and Born charges with their ground state (14 atoms, 5×5×5 k-mesh, 7×7×7 k-mesh for the density and further k-points of its own for the field's response): 74 s on 16 vCPUs (AMD EPYC).", "pydefect, finite-size charge corrections, 8 runs: 2 to 3 s each on 4 vCPUs (Intel Xeon), summing to 17 s.", "Its runs, timed or not, include those on the perfect crystal, and the semilocal search for the defect's structures."]}}